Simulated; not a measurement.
{"formula": "Ca2RhNbO6", "space_group": "P2_1/c", "property": "large polarons", "method": {"name": "r²SCAN, by Fröhlich's model and Feynman's solution of it, from the band masses, the Born charges and the vibrations at Γ", "program": "dft", "known_error": "In our tests on six simple semiconductors and halides, the electrons' coupling lay within 20% of the value that follows from measurements in five (listed by Devreese, arXiv:cond-mat/0004497) and was half of it in CuCl (whose measured phonon we took from memory), and holes, edges of d or f bands and compounds of Pb, Bi or Po weren't tested."}, "notes": ["Masses are in electron masses, at the polar phonons' energy from each band edge, and α is the Fröhlich coupling. The model leaves out short-range forces, which can trap a carrier whatever its α.", "Here k is in the reciprocal vectors of the cell that is given.", "The remaining notes are on the crystal's structure and ground state.", "In our tests on compounds of Rh, Ir, Pd, Pt or Au with oxygen or a halogen, the gap in r²SCAN was typically 30 to 50% narrower than HSE06's, which may itself be too wide."], "caution": "Some of these results are doubtful; see the notes after them.", "structure": {"cell": {"a": 5.419, "b": 5.578, "c": 9.404, "beta": 124.6}, "sites": [["Ca", "4e", 0.2341, 0.0534, 0.7476], ["Rh", "2a", 0, 0, 0], ["Nb", "2d", 0.5, 0, 0.5], ["O", "4e", 0.1598, 0.2, 0.455], ["O", "4e", 0.2523, 0.7093, 0.4504], ["O", "4e", 0.3456, 0.0276, 0.253]], "relaxed_in": "r²SCAN", "starting_structure": "a calculated one from the Alexandria database"}, "values": {"electron_frohlich_coupling": null, "electron_polaron_binding_meV": null, "electron_polaron_mass_m_e": null, "hole_frohlich_coupling": null, "hole_polaron_binding_meV": null, "hole_polaron_mass_m_e": null, "mean_longitudinal_polar_phonon_meV": 75}, "ground_state": {"method": "r²SCAN", "program": "dft", "energy_above_hull_meV_per_atom": 0, "magnetic_order": "none"}, "notes_on_the_results": {"notes": ["ε∞ is 6.40 and ε₀ is 22.5, and 1/ε∞ − 1/ε₀, as a mean over directions, is 0.112. The longitudinal polar modes that screen most lie between 47 and 92 meV.", "Electrons, at Γ: the conductivity mass is 0.52, and α uses ⟨√m⟩² = 0.78. Summed over the polar modes, α is 1.34, and with a mean phonon of 75 meV the length √(ħ/2mω) is 8.1 Å. The polaron is bound by 103 meV, and its mass is 0.67. By direction and band, the masses run from about 0.49 to 2.9 or more, so one mass stands for them only roughly. None of these numbers for the electrons counts as a value, since their band is so far from a parabola that the fitted conductivity mass may be far too light, and since in r²SCAN another valley at a point near k = (0.2, 0.21, −0.22), or a flat stretch of the band, lies within 0.05 eV of their edge, and the model leaves that out.", "Holes, at a point near k = (0.39, 0.4, −0.37): the conductivity mass is 5.1, and α uses ⟨√m⟩² = 6.7. Summed over the polar modes, α is 3.95, and with a mean phonon of 75 meV the length √(ħ/2mω) is 2.7 Å. The polaron is bound by 316 meV, and its mass is 15. With the band's anisotropy, the coupling is taken to add to the polaron's mass as α = 4.42 would in a round band. By direction and band, the masses run from about 3.4 to 25 or more, so one mass stands for them only roughly. The polaron's binding and mass are unsure, and α is rough, since the length is too short for a model that treats the crystal as a continuum. None of these numbers for the holes counts as a value, since in r²SCAN another valley at a point near k = (0.17, 0, −0.23), or a flat stretch of the band, lies within 0.05 eV of their edge, and the model leaves that out.", "With so narrow a calculated gap, ε∞ and a light band's mass can be far off, and the polarons' values with them."]}, "run_times": {"this_property": ["r²SCAN DFPT Γ-point phonons, permittivity and Born charges with their ground state (20 atoms, 96 k-points, further k-points of its own for the field's response): 2.1 min on 16 vCPUs (Intel Xeon).", "r²SCAN single point with band energies, 2 runs (20 atoms, 36 k-points): 9 s (bands at 105 k-points) and 17 s (bands at 393 k-points) on 16 vCPUs (Intel Xeon).", "r²SCAN single point with band energies, 7 runs (20 atoms, 36 k-points): from 7 s (bands at 5 k-points) to 13 s (bands at 29 k-points) on 4 vCPUs (Intel Xeon), summing to 66 s.", "Together these used 45 vCPU-minutes."]}}